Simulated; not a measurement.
{"film": "amorphous In–Ga oxide (In:Ga = 1:1)", "defect": "one N in place of an O", "series": "N atoms in place of O in amorphous In–Ga oxide (In:Ga = 1:1), from site to site", "method": "Plane-wave PAW DFT in our DFT code, at the one k-point (¼, ¼, ¼) and at the film's own fixed lattice. r²SCAN found the structures, with the middle of a smooth cutoff at 330 eV in the searches and then at 540 eV. HSE06, DD-PBE0 and HISS are single points at those structures, at 510 eV. DD-PBE0 has 1/ε∞ = 0.275 of exact exchange, by the film's calculated ε∞, and HISS is a double range-separated hybrid. An even number of electrons was relaxed without spin, and then tested for a lower magnetic state in r²SCAN, but not in the hybrids. \"HSE06, relaxed\" is no single point, but has each structure converged again in HSE06. At each charge DFT relaxed starting structures about the site. Where a first round of those gave a form of the wanted sort, with an even number of electrons, a learned potential proposed more. The lowest form of that sort was taken, which needn't be the lowest in the cell. Where hops were searched, it then settled, step by step, into any lower minimum that it reaches with its charge kept, either over less than 0.2 eV or, if that minimum is no hop away, by a way no higher than its lowest hop. The film wasn't annealed about it. At −1 it's the ion N³⁻ at the chosen O's site, or within 2.5 Å of it. At 0 that N has one hole, and at +1 it's bonded to a neighbouring O, wherever the two then lie. A lone N with two holes, or one that is bonded to several O, wasn't searched. A single hole counts as trapped if two atoms have at least 0.45 of its spin in r²SCAN, by Hirshfeld's moments. r²SCAN tends to spread a hole, and to distort the film too little about it. It may find none where a hybrid would, and the hybrids' single points may bind one too weakly. That, or a missed form, would make the correlation energy U too low. A formation energy has the Fermi level at the same method's conduction edge, counts N from ½N₂ and O from ½O₂ at rest, and has Kumagai and Oba's correction for a charge's images. A level (q/q′) is the Fermi level at which those charges' lowest forms tie. Unless they say otherwise, levels are counted from the same method's conduction edge in the perfect cell, with its atoms at rest, so a positive one is in the band. The valence edge is that cell's highest filled level, and a level under it means that the holes would rather be in the band. Two charges' forms may lie at different places, and what is calculated from both then includes the energy of that move. The edges are from a 2×2×2 mesh through Γ. Electrons that spread over more than a quarter of the atoms are the band's, and give no value. Atoms' charges and spins, lengths and harmonic wavenumbers are r²SCAN's, the last with all but the defect's own atoms held. A free energy adds the ideal gases, those atoms' modes and an O₂'s spin states, less the chosen O's three modes for each O of the film that those atoms include or replace, and no other change in the film's vibrations or edges. To see whether the glass itself had relaxed, each of r²SCAN's forms was undone and relaxed, which can miss a gain. A form one hop away wasn't, and may include one. It's the end of a hop that was recorded, and others may end lower. In, Ga and Zn count as bonded to O, F or N within 2.65, 2.35 and 2.5 Å, and to Cl within 0.35 more. Two anions are bonded within 2.1 Å, or 2.3 with Cl. A metal's count of O leaves out an added O₂. Its bond to O is broken or made if it passes that length by 0.15 Å on both sides. Coordinates are in Å from the middle of the defect's anions, or from the O that has most of a lone hole, as are a form's distances to the chosen site and to other forms. The film's change leaves out any atom that is added or taken out, with its bonds.", "film's_making": "The film is modelled by 8 cubic, periodic and stoichiometric cells of 180 atoms, with no surface and no hydrogen of their own. A learned potential cooled each from a melt, at 10 K/ps from 1,900 to 700 K, at no pressure. r²SCAN relaxed the cells to zero pressure, though a cube keeps a shear stress of about 1 GPa, and aged them: it put a vacancy (neutral, and +2) or a proton at each O, or a hydride beside each metal atom, relaxed, undid that and relaxed again, and kept any form that was over 0.04 eV lower with no O–O or metal–metal bond. A wider search can still find lower ones. A sputtered or ALD film isn't made so, and its structure may differ.", "known_errors": "At 30 sites of ten such defects in three compositions, r²SCAN's search was repeated with up to twice the starts and other random shakes. Of their 55 forms, 51 kept their energy within 0.05 eV. The other four differed by 0.3 to 0.5 eV (20 to 35% of r²SCAN's mean gap), two each way, so a search can miss a lower form. In cells four times as large, relaxed again in r²SCAN at the lower cutoff and with no new search, 55 formation energies moved by 0.13 eV, and 39 levels by 0.12 (root mean squares; both about 9% of that gap). Those of charged added O, of two holes and of two trapped electrons moved by up to 0.5. At the same structures, 16 r²SCAN levels differed in VASP by 0.04 eV, and 47 formation energies by 0.08 (root mean squares; 3 and 6% of that gap). From each method's conduction edge, 27 two-electron levels of added O, and of N, F or Cl in an O's place, lay on average 0.60 eV higher in r²SCAN than in the RPA with G₀W₀'s edge, and 0.42 higher in HSE06 (20 and 14% of G₀W₀'s gap). DD-PBE0's and HISS's differed from the RPA's by 2 and 4% of it (root mean squares).", "lab_check": "No energy or level of this defect in an amorphous film was compared with a measurement, so those and their trends with composition are unchecked. In crystals, the enthalpies of making Zn₃N₂, GaN and InN from their metals' oxides and N₂, with O₂ given off, were compared with measured ones, at 298 K and with r²SCAN's harmonic modes. HSE06's were 8% too low (0.39 eV for each N; a root mean square), which misses our bar of 0.2 eV, DD-PBE0's 8%, r²SCAN's 6% and HISS's 3%. HSE06's changes between metals were off by 22% of the measured changes, within our bar of 50%. In crystalline ZnO, the (0/−1) level's depth under the conduction edge was compared with a measured optical threshold. HSE06's was 45% too shallow (0.95 eV), which misses our bar of 0.3 eV, r²SCAN's 72%, DD-PBE0's 30% and HISS's 27%, though a threshold can overstate a level's depth. There HSE06 puts most of the neutral form's hole on N, as is observed. The level's change between oxides is unchecked. HSE06's gap of amorphous InGaZnO₄ is 21% under measured ones, and DD-PBE0's and HISS's are 8 to 9% over.", "cell": {"atoms": "In36 Ga36 O108", "side_Å": 13.21, "film's_density_g/cm³": 6.02}, "site": "cell 2, site 133 (InGa2), an O that was chosen at random, apart from its cell's others", "that_O_in_the_perfect_film": {"its_metals_(and_how_many_O_each_has)": "Ga at 1.88 Å (4 O), Ga at 1.90 Å (5 O), In at 2.18 Å (6 O)", "Bader_charge_e": -1.31, "electron's_potential_energy_over_the_mean_at_O_eV": -0.36, "atoms_within_3.5_Å_of_it_xyz": "O 0.00 0.00 0.00; Ga -0.21 -1.85 0.29; Ga 0.57 0.70 -1.66; In -1.28 1.66 0.58; O -1.16 1.68 -1.71; O 1.55 -2.36 0.05; O 2.19 -0.41 -1.75; O -1.11 -2.15 1.82; O 0.18 2.23 2.15; O -3.06 0.55 -0.12; O 1.40 2.44 -1.49; Ga 3.00 -1.26 -0.15; In 1.98 1.21 2.34; O -0.56 -3.13 -1.11"}, "cell's_gap_eV": {"r²SCAN": 1.57, "HSE06": 2.59, "DD-PBE0": 3.52, "HISS": 3.54, "HSE06, relaxed": 2.65}, "calculated_static_permittivity_in_the_correction": 12.9, "charges": [{"charge": "+1", "starting_structures": "33", "it_is": "N bonded to an O", "bonds": ["O–N at 1.475 Å"], "its_anions": [{"atom": "O", "its_metals_(and_how_many_O_each_has)": "Ga at 2.06 Å (5 O), In at 2.12 Å (6 O)", "Bader_charge_e": -0.9}, {"atom": "N", "its_metals_(and_how_many_O_each_has)": "Ga at 1.89 Å (3 O), Ga at 1.96 Å (3 O), In at 2.20 Å (5 O)", "Bader_charge_e": -0.9}], "from_the_chosen_site_Å": 0.78, "film's_change": {"furthest_move": "O by 2.74 Å", "move_over_0.5_Å": "6 O", "bonds_broken": "5 In–O and 3 Ga–O", "bonds_made": "5 In–O"}, "atoms_within_3.5_Å_xyz": "O 0.66 0.02 0.33; N -0.66 -0.02 -0.33; Ga -0.16 0.77 -1.96; Ga -0.91 -1.97 -0.29; Ga 2.23 -1.23 -0.15; In -2.10 1.48 0.40; O 0.89 -2.35 -0.66; In 1.37 1.27 1.89; O -0.45 2.46 1.83; O 1.07 -0.13 -2.92; O 0.66 2.49 -1.76; O -1.74 -2.30 1.29; O 2.82 -0.31 1.45; O -1.79 1.47 -2.41; O -2.27 0.42 2.60", "its_own_atoms'_wavenumbers_cm⁻¹": [897, 682, 634, 476, 371, 160], "formation_energy_eV": {"r²SCAN": 4.89, "HSE06": 4.8, "DD-PBE0": 5.17, "HISS": 5.03, "HSE06, relaxed": 4.89}, "of_which_the_images'_correction_in_r²SCAN_eV": 0.07, "to_add_for_a_free_energy_eV": {"against": "1 bar of N₂ and 0.2 bar of O₂"}}, {"charge": "0", "starting_structures": "7, of which 1 shared their charge with a band, or had no bond to hold it", "its_anions": [{"atom": "N", "its_metals_(and_how_many_O_each_has)": "Ga at 1.92 Å (3 O), Ga at 1.92 Å (4 O), In at 2.18 Å (5 O)", "Bader_charge_e": -1.17, "spin": 0.76}], "atoms_with_at_least_0.1_of_the_hole's_spin": [{"atom": "N", "its_metals_(and_how_many_O_each_has)": "Ga at 1.92 Å (3 O), Ga at 1.92 Å (4 O), In at 2.18 Å (5 O)", "Bader_charge_e": -1.17, "spin": 0.76, "is_the_defect's_own_atom": true}], "from_the_chosen_site_Å": 0.16, "film's_change": {"furthest_move": "Ga by 0.08 Å"}, "atoms_within_3.5_Å_xyz": "N 0.00 0.00 0.00; Ga -0.14 -1.88 0.36; Ga 0.70 0.74 -1.63; In -1.13 1.74 0.68; O -1.06 1.74 -1.67; O 1.66 -2.32 0.12; O 2.34 -0.39 -1.69; O -2.92 0.56 -0.07; O -0.97 -2.20 1.93; O 1.53 2.47 -1.43; O 0.33 2.31 2.26; O -0.44 -3.17 -1.03; Ga 3.13 -1.24 -0.08; Ga -2.54 0.74 -2.23; In 2.12 1.26 2.44", "formation_energy_eV": {"r²SCAN": 4.52, "HSE06": 4.59, "DD-PBE0": 4.59, "HISS": 4.66, "HSE06, relaxed": 4.59}}, {"charge": "−1", "starting_structures": "22", "it_is": "a nitride ion", "its_anions": [{"atom": "N", "its_metals_(and_how_many_O_each_has)": "Ga at 1.94 Å (3 O), Ga at 1.94 Å (4 O), In at 2.15 Å (5 O), In at 2.46 Å (5 O)", "Bader_charge_e": -1.57}], "from_the_chosen_site_Å": 0.46, "film's_change": {"furthest_move": "In by 0.37 Å", "bonds_made": "1 In–O"}, "atoms_within_3.5_Å_xyz": "N 0.00 0.00 0.00; Ga -0.39 -1.90 0.06; Ga 0.36 0.52 -1.84; In -1.54 1.46 0.33; In 1.50 0.90 1.73; O -1.44 1.47 -1.99; O 1.32 -2.57 -0.23; O 1.98 -0.63 -2.06; O -0.11 2.28 2.00; O -1.36 -2.38 1.52; O 1.14 2.29 -1.87; Ga 2.77 -1.47 -0.46; O 2.97 -0.53 1.22; O -3.34 0.31 -0.44; O -1.87 0.15 2.84", "its_own_atoms'_wavenumbers_cm⁻¹": [642, 551, 406], "highest_filled_Kohn–Sham_level,_where_it's_over_the_valence_edge_and_lies_at_the_defect,_from_the_conduction_edge_eV": {"DD-PBE0": -3.25, "HISS": -3.17}, "formation_energy_eV": {"r²SCAN": 3.63, "HSE06": 3.49, "DD-PBE0": 3.13, "HISS": 3.39, "HSE06, relaxed": 3.46}, "of_which_the_images'_correction_in_r²SCAN_eV": 0.11, "to_add_for_a_free_energy_eV": {"against": "1 bar of N₂ and 0.2 bar of O₂"}}], "between_the_charges'_forms_in_r²SCAN_Å": {"+1 and 0": 0.9, "+1 and −1": 0.4, "0 and −1": 0.6}, "levels_from_the_conduction_edge_eV": {"(+1/−1)": {"r²SCAN": -0.63, "HSE06": -0.65, "DD-PBE0": -1.02, "HISS": -0.82, "HSE06, relaxed": -0.71}, "(+1/0)": {"r²SCAN": -0.37, "HSE06": -0.21, "DD-PBE0": -0.58, "HISS": -0.38, "HSE06, relaxed": -0.3}, "(0/−1)": {"r²SCAN": -0.9, "HSE06": -1.1, "DD-PBE0": -1.46, "HISS": -1.27, "HSE06, relaxed": -1.13}}, "those_levels_over_the_valence_edge_eV": {"(+1/−1)": {"r²SCAN": 0.94, "HSE06": 1.93, "DD-PBE0": 2.5, "HISS": 2.72, "HSE06, relaxed": 1.94}, "(+1/0)": {"r²SCAN": 1.2, "HSE06": 2.38, "DD-PBE0": 2.94, "HISS": 3.16, "HSE06, relaxed": 2.35}, "(0/−1)": {"r²SCAN": 0.67, "HSE06": 1.49, "DD-PBE0": 2.06, "HISS": 2.27, "HSE06, relaxed": 1.52}}, "correlation_energy_U,_the_second_electron's_level_less_the_first's_eV": {"r²SCAN": -0.53, "HSE06": -0.89, "DD-PBE0": -0.88, "HISS": -0.89, "HSE06, relaxed": -0.83}, "stablest_of_these_charges_at_the_conduction_edge,_before_any_hop": {"r²SCAN": "−1", "HSE06": "−1", "DD-PBE0": "−1", "HISS": "−1", "HSE06, relaxed": "−1"}, "those_methods_agree_on_it": true, "note_on_the_runs": "A run of rough relaxations has up to four, with the time of all and the steps of the longest.", "run_times": ["rough r²SCAN relaxations of a search, in our DFT code, 31 runs (180 atoms): 81 to 1,604 s each on 4 vCPUs (AMD EPYC, Intel Xeon).", "relaxations with a learned potential, and not DFT, 2 runs (180 atoms): 7 to 8 s each on one shared H100.", "r²SCAN relaxation and single point, in our DFT code, 4 runs (180 atoms): 189 to 553 s each on 8 vCPUs (AMD EPYC, Intel Xeon).", "single points in HSE06, DD-PBE0, HISS, with the search for lower states, in our DFT code, 3 runs (180 atoms): 45 to 117 s each on one H100.", "HSE06 relaxation and single point, in our DFT code, 3 runs (180 atoms): 24 to 48 s each on one H100.", "r²SCAN force constants by finite differences, in our DFT code, 3 runs (180 atoms): 269 to 450 s each on 8 vCPUs (AMD EPYC).", "the molecule N₂ in each method, with its modes, in our DFT code (2 atoms): 189 s on 8 vCPUs (AMD EPYC).", "the molecule O₂ in each method, in our DFT code (2 atoms): 256 s on 8 vCPUs (AMD EPYC).", "rough r²SCAN relaxations of a search, in our DFT code (180 atoms): 43 s on 8 vCPUs (AMD EPYC).", "single points in HSE06, DD-PBE0, HISS, with the search for lower states, in our DFT code (180 atoms): 56 s on one H200.", "HSE06 relaxation and single point, in our DFT code (180 atoms): 21 s on one H200.", "single points in r²SCAN, HSE06, DD-PBE0, HISS, with the search for lower states, in our DFT code (180 atoms): 158 s on one H200.", "single points in HSE06, with the search for lower states, in our DFT code (180 atoms): 37 s on one H200."]}